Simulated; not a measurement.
{"formula": "CaSc2Ga9", "space_group": "P4/mmm", "property": "optical response and colour of a metal", "method": {"name": "r²SCAN", "program": "dft", "known_error": "In our tests on 21 metals, its reflectance near 633 nm missed the measured one by 4 percentage points in the median, but by 19 to 28 in copper, TiN and AuAl₂, and in an earlier test by 38 in VN."}, "notes": ["The spectrum is that of independent particles, without local fields or spin–orbit coupling. The free electrons' damping isn't calculated, but taken as 0.1 eV. The transitions between bands are smeared by 0.1 eV, and their lifetimes, which would smooth peaks and dips, are left out.", "A reflectance is a flat surface's at normal incidence, and the colour is that of its mirror reflection in daylight. They and ε are means over polarisations. The film is free-standing and has that mean ε, and the sunlight is AM1.5G. The sphere is far smaller than the wavelength, and a value for a range is a mean over photon energy.", "The lowest plasmon is taken as the first energy at which ε₁ rises through zero with an ε₂ under 2, or under 5 if that zero is sharp. The strongest peak of energy loss can lie far higher. Over 8 eV ε₁ often grazes zero, so the plasmon can be many eV wide, and another zero could have counted. Its energy hasn't been tested against measurement."], "structure": {"cell": {"a": 4.142, "c": 12.459}, "sites": [["Ca", "1a", 0, 0, 0], ["Sc", "2g", 0, 0, 0.3405], ["Ga", "1c", 0.5, 0.5, 0], ["Ga", "2e", 0, 0.5, 0.5], ["Ga", "2h", 0.5, 0.5, 0.3349], ["Ga", "4i", 0, 0.5, 0.1758]], "relaxed_in": "r²SCAN", "starting_structure": "a calculated one from the Alexandria database"}, "values": {"unscreened_plasma_energy_of_free_electrons_eV": 6.25, "polarisation_of_plasmon_and_onset": "none, as they are those of the mean ε", "lowest_plasmon_eV": 14.2, "interband_onset_eV": null, "reflectance_percent": {"450 nm": 73, "550 nm": 75, "633 nm": 73, "650 nm": 73}, "permittivity_at_633_nm": {"ε1": -19, "ε2": 35}, "interband_ε2": {"0.5 eV": 54, "0.75 eV": 33, "1 eV": 41, "1.25 eV": 52, "1.5 eV": 47, "2 eV": 34, "3 eV": 11, "5 eV": 6.6}, "plasmonic_quality_−ε1/ε2_at_633_nm": 0.55, "colour_CIELAB": {"L*": 89, "a*": -1, "b*": 1, "C*": 2}, "sunlight_absorbed_by_an_opaque_piece_percent": 27, "daylight_through_a_10_nm_film_percent": 12, "width_of_hyperbolic_range_eV": 0.0, "absorption_of_a_small_sphere_in_water_um2_per_um3": {"400 to 700 nm": 9.7, "700 to 1350 nm": 2.9}, "mean_interband_ε2_from_800_to_2500_nm": 43}, "ground_state": {"method": "r²SCAN", "program": "dft", "energy_above_hull_meV_per_atom": 71, "magnetic_order": "none"}, "notes_on_the_results": {"notes": ["With the transitions between bands, the lowest plasmon lies at 14.20 eV, where the mean ε₁ rises through zero and ε₂, with the free electrons' part, is 0.12.", "Up to 8 eV, the mean ε₂ of the transitions between bands has a local peak of 52 at 1.3 eV. It is already over 1 at 0.3 eV, the lowest energy that is looked at, so no onset is given. A clear window, in which it stays under 1 just above the plasmon, is looked for only where the plasmon lies under 5 eV.", "The absorption of a small sphere of it in water has no strong, clear peak between 0.5 and 5 eV, but rises to 71 μm² per μm³ by 5 eV. The sphere's plasmon needs ε₁ near −3.5 and a small ε₂."]}, "run_times": {"this_property": ["r²SCAN single point with independent-particle optics (12 atoms, 288 k-points, 156 bands, k·p interpolation between the k-points): 1.9 min on 4 vCPUs (AMD EPYC)."]}}